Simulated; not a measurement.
{"formula": "Mn2Pd3Sb", "space_group": "P-3m1", "property": "Bader charges", "method": {"name": "r²SCAN, with Bader's analysis of the density", "program": "our DFT code", "known_error": "In our tests on over 100 crystals, our DFT code's and VASP's mean charges of an element differed by 0.01 e in the median, and by about 0.3 e at most, in perchlorates, where our DFT code's match a calculation with all the electrons."}, "notes": ["Sites are numbered by element in the order of the structure's list, and are given only where an element's atoms differ by 0.05 e or more.", "A Bader charge is not an oxidation state: in a salt it's usually smaller, and in an alloy it also counts how the atoms share the space.", "Our own script averages the atoms' charges, and gives any maximum of the density on a bond between two like atoms of a non-metal or metalloid to those atoms.", "Electrons between the atoms, as in an electride, count as an atom's unless the density has a maximum there.", "The values leave out spin–orbit coupling.", "The remaining notes are on the crystal's structure and ground state.", "r²SCAN can give a metal moments that are too large, or that the real one lacks, and can choose the wrong order.", "r²SCAN's large moments on Mn made several metals' volumes over 5% too large in our tests."], "structure": {"cell": {"a": 4.487, "c": 11.093}, "sites": [["Mn", "1a", 0, 0, 0], ["Mn", "1b", 0, 0, 0.5], ["Mn", "2d", "1/3", "2/3", 0.1576], ["Pd", "2c", 0, 0, 0.2446], ["Pd", "2d", "1/3", "2/3", 0.4184], ["Pd", "2d", "1/3", "2/3", 0.9196], ["Sb", "2d", "1/3", "2/3", 0.6713]], "relaxed_in": "r²SCAN", "starting_structure": "a calculated one from the Alexandria database"}, "values": {"mean_charges_e": {"Mn": 0.87, "Pd": -0.66, "Sb": 0.23}, "charges_of_unlike_sites_e": {"Mn1": 0.84, "Mn2": 0.92, "Mn3": 0.87, "Pd1": -0.64, "Pd2": -0.56, "Pd3": -0.77}, "mean_basin_volumes_Å3": {"Mn": 11.7, "Pd": 18.1, "Sb": 19.0}}, "ground_state": {"method": "r²SCAN", "program": "our DFT code", "energy_above_hull_meV_per_atom": 48, "magnetic_order": "ferrimagnetic"}, "run_times": {"this_property": ["Our DFT code, r²SCAN single point with Bader charges (12 atoms, 605 k-points, spin-polarised): 77 s on 16 vCPUs (Intel Xeon)."]}}